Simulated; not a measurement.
{"fragment": "H", "formula": "H", "covered_by": "O*, 8 in the cell, or 7.9 a nm²", "face": "Ru(0001)", "about": "Part of a network of reactions for the thermal atomic layer deposition of Ru on itself. The slab was cut from the crystal at rev-vdW-DF2's lattice (a = 2.711, c = 4.276 Å), and is 6.4 Å thick, with its lowest 50% of atoms held. In rev-vdW-DF2's tests of this slab with Cl, CO and an adatom, a finer k-mesh than the energies' moved an energy of adsorption by up to 0.01 eV (0.5%), a wider cell (where the site was the same) by 0.01 eV (0.6%), and more held layers by 0.07 eV (3.3%), where the percentages are of those energies' mean size.", "method": "Plane-wave PAW DFT in our DFT code. rev-vdW-DF2 made the structures and vibrations, from starts that learned potentials proposed, and r²SCAN+rVV10, optB88-vdW and RPBE are single points on those structures. optB88-vdW is close kin to rev-vdW-DF2, so their agreement shows little. RPBE has no dispersion, so it binds large fragments too weakly, to the slab and to each other. A star marks what is adsorbed. Energies are electronic, with no zero-point energy unless they say so. PET-MAD ran with D3 dispersion. The slab is Ru64, with its lowest 32 atoms held, in a cell of 1.02 nm² by 20 Å, with a dipole correction. Its k-mesh is 2×2 shifted for structures and 3×3 shifted for energies, which are extrapolated from a Gaussian smearing of 0.2 eV. Each energy had a search for lower electronic states. rev-vdW-DF2's also tested for a magnet, and the other methods have spin only where it found one. In a bond or a structure the slab's atoms are marked (s) and the layer's (l), and z is from the slab's highest atom under the layer alone. Atoms count as bonded within 1.22 times the sum of their covalent radii plus 0.1 Å, and hollows of different stacking aren't told apart. Wavenumbers are with the slab held still, so by the reduced mass the stretch of a bond to one of its atoms is too low, by up to about half where that atom is much the lighter. The layer is held still too, so the stretch of a heavy atom's bond to one of its light atoms can be several times too low. The layer's copies are spectators, and whatever the equation names is added to them. Every structure has that same count, which stay whole on the slab but are arranged anew, and its energy is taken against the layer alone, as its own search arranged it, which needn't be the lowest way. What is added can squeeze the spectators into the rest of a small cell, which can cost more than on a wide face at this coverage. Only a metal atom that is added, bare or in a complex, may bond to spectators, and not if one of its ligands is their like. Any other bond to one counts as another species, and so as another step. Whether such a layer would form, or last at a process's temperature, isn't tested here.", "the_layer_alone_in_rev-vdW-DF2": {"copies_by_their_bonds": {"O to 3 Ru": 8}}, "known_errors": ["Against 9 binding energies of H, O and small molecules on Ru, Rh and Ir, derived from measurements, the mean absolute error was 0.33 eV (29% of the mean size) in rev-vdW-DF2, 0.49 (43%) in r²SCAN+rVV10, 0.33 (29%) in optB88-vdW and 0.29 (25%) in RPBE. In rev-vdW-DF2, all of them were too strong. RPBE's error is mostly that of NH₃ and two alkanes, which it binds too weakly or not at all. In rev-vdW-DF2, 7 differences between them of over 0.2 eV (0.61 on average) were 25% off, and 100% had the right sign. So rev-vdW-DF2 missed our pass mark (0.2 eV and 25%, with differences under 50% off and 85% right in sign). Trends between faces are barely tested. No measured case had a halogen, a precursor or a large ligand, or was on Mo or a compound.", "That check is of clean faces. Among spectators only two values were checked, water's binding among O on Ru and CO's barrier to burning among O on Rh (with 0.44 of a layer, against the measured 0.5), and the mean absolute error was 0.18 eV (20% of the mean size) in rev-vdW-DF2, 0.33 (37%) in r²SCAN+rVV10, 0.18 (21%) in optB88-vdW and 0.27 (30%) in RPBE. These are too few for a pass.", "A lower arrangement may exist. A fragment that is no step's reactant has seldom had such a start.", "Of 161 random states and tops on covered faces, a search twice as long from another seed found one lower by over 0.1 eV for 29 (18%), by 1.12 eV at most, and only a higher one for 25. It found one for 1 of the 2 that had none.", "In 14 random cases with no spin in the narrower cells, VASP's r²SCAN+rVV10 gave the saddles' heights over their two ends within 0.008 eV of this program's on average (1.0% of their mean size), and 0.04 eV at worst."], "search": "The learned potential PET-MAD relaxed 56 starts, and then 32 changes to the lowest. Another learned potential relaxed the lowest again. DFT relaxed 2 of the proposed structures.", "reaction": "0.5 H2(g) → H*", "its_energy_eV": {"covered": {"rev-vdW-DF2": -0.21, "r²SCAN+rVV10": -0.29, "optB88-vdW": -0.13, "RPBE": -0.09, "range": "0.20 eV, 111% of their mean size (0.16 eV without RPBE)", "signs": "agree"}, "clean": {"rev-vdW-DF2": -0.62, "r²SCAN+rVV10": -0.73, "optB88-vdW": -0.56, "RPBE": -0.47}}, "rise_from_the_clean_face_eV": {"rev-vdW-DF2": 0.41, "r²SCAN+rVV10": 0.44, "optB88-vdW": 0.43, "RPBE": 0.39, "range": "0.05 eV, 12% of their mean size (0.03 eV without RPBE)", "signs": "agree"}, "in_rev-vdW-DF2": {"bonded": "H to 3 Ru", "bonded_on_the_clean_face": "H to 3 Ru", "bonds_to_the_slab_Å": {"H1–Ru(s)": [1.89, 1.89, 1.9]}, "bader_charge_e": -0.19, "work_function_eV": {"the_layer_alone": 6.06, "with_it": 6.07}, "wavenumbers_cm-1": "644 694 1226", "to_the_nearest_spectators_Å": ["H1–O(l) 3.05", "H1–O(l) 3.08", "H1–O(l) 3.09"], "structure_Å": "H1 0.00 0.00 1.10; Ru(s) 1.31 0.72 -0.06; Ru(s) -0.01 -1.51 -0.06; Ru(s) -1.30 0.75 -0.05; O(l) 2.67 1.48 1.16; O(l) -2.64 1.60 1.15; O(l) 0.02 -3.09 1.18"}, "run_times": ["a search for a fragment's layers with the learned potential PET-MAD (82 atoms): 707 s on 16 vCPUs (AMD EPYC).", "anneals by molecular dynamics, and relaxations with a learned potential, and not DFT (72 atoms): 100 s on one shared H100.", "relaxations with a learned potential, and not DFT, 2 runs (72 to 73 atoms): 1 s each on one shared H100.", "rev-vdW-DF2 relaxation of a slab in our DFT code, 6 runs (72 to 73 atoms): 30 to 37 s each on 16 vCPUs (AMD EPYC).", "rev-vdW-DF2 single point on a slab in our DFT code, with a search for lower electronic states, 4 runs (72 to 73 atoms): 19 to 232 s each on 16 vCPUs (AMD EPYC).", "a search for a fragment's poses with the learned potential PET-MAD (65 atoms): 41 s on 16 vCPUs (AMD EPYC).", "a search for a fragment's poses among spectators with the learned potential PET-MAD (73 atoms): 62 s on 16 vCPUs (AMD EPYC).", "r²SCAN+rVV10 single point on a slab in our DFT code, with a search for lower electronic states, 2 runs (72 to 73 atoms): 95 to 99 s each on 16 vCPUs (AMD EPYC).", "optB88-vdW single point on a slab in our DFT code, with a search for lower electronic states, 2 runs (72 to 73 atoms): 31 to 32 s each on 16 vCPUs (AMD EPYC).", "RPBE single point on a slab in our DFT code, with a search for lower electronic states, 2 runs (72 to 73 atoms): 25 to 32 s each on 16 vCPUs (AMD EPYC).", "rev-vdW-DF2 force constants of an adsorbate by finite differences in our DFT code (73 atoms): 59 s on 16 vCPUs (AMD EPYC)."]}